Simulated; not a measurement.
{"formula": "C26H34Ag2N10O6", "space_group": "P-1", "property": "refractive index and optical absorption", "method": {"name": "r²SCAN+rVV10 by independent particles, moved to HSE06's gap, without excitons, local fields, phonons or spin–orbit coupling", "program": "dft", "known_error": "In our tests on 54 crystals with direct gaps over 1.2 eV, it missed the refractive index measured below the gap by 3% on average, while Abbe numbers were about a quarter too high, and absorption near the edge was often only half the measured."}, "notes": ["Local fields would lower the index and the absorption most for light polarised perpendicular to its chains.", "Coordinates of k are in the reciprocal axes of the conventional cell.", "The remaining notes are on the crystal's structure and ground state.", "r²SCAN+rVV10 puts Cu's and Ag's filled d levels too high, so such a compound's gap is typically 0.6 to 1.1 eV too narrow, and can close."], "structure": {"cell": {"a": 8.875, "b": 9.365, "c": 9.574, "alpha": 72.39, "beta": 68.6, "gamma": 74.96}, "sites": [["Ag", "2i", 0.1777, 0.4921, 0.4459], ["C", "2i", 0.0188, 0.5806, 0.8064], ["C", "2i", 0.0319, 0.1875, 0.5268], ["C", "2i", 0.0577, 0.5371, 0.1831], ["C", "2i", 0.0714, 0.0271, 0.5042], ["C", "2i", 0.0779, 0.286, 0.1525], ["C", "2i", 0.1999, 0.5631, 0.7533], ["C", "2i", 0.2036, 0.0555, 0.8637], ["C", "2i", 0.2282, 0.5206, 0.1324], ["C", "2i", 0.2479, 0.2704, 0.1012], ["C", "2i", 0.2756, 0.9287, 0.9745], ["C", "2i", 0.3236, 0.3874, 0.0908], ["C", "2i", 0.4306, 0.6622, 0.6804], ["C", "2i", 0.4477, 0.4136, 0.688], ["O", "2i", 0.1128, 0.743, 0.4466], ["O", "2i", 0.1529, 0.2432, 0.5172], ["O", "2i", 0.3208, 0.067, 0.7128], ["N", "2i", 0.2652, 0.6832, 0.7344], ["N", "2i", 0.2831, 0.4278, 0.728], ["N", "2i", 0.4657, 0.7252, 0.3212], ["N", "2i", 0.4718, 0.4717, 0.3409], ["N", "2i", 0.4993, 0.2168, 0.3536], ["H", "2i", 0.0176, 0.3588, 0.7868], ["H", "2i", 0.017, 0.1964, 0.1598], ["H", "2i", 0.0898, 0.0306, 0.8627], ["H", "2i", 0.1186, 0.9503, 0.5966], ["H", "2i", 0.1754, 0.0243, 0.3986], ["H", "2i", 0.1757, 0.1645, 0.8955], ["H", "2i", 0.1955, 0.9216, 0.0935], ["H", "2i", 0.2658, 0.1347, 0.6388], ["H", "2i", 0.2863, 0.6127, 0.124], ["H", "2i", 0.322, 0.167, 0.0679], ["H", "2i", 0.2924, 0.8203, 0.9457], ["H", "2i", 0.3417, 0.7402, 0.3674], ["H", "2i", 0.3949, 0.9475, 0.9678], ["H", "2i", 0.3755, 0.2261, 0.3914], ["H", "2i", 0.4563, 0.3745, 0.0515], ["H", "2i", 0.4287, 0.8836, 0.6666], ["H", "2i", 0.4717, 0.1943, 0.6868]], "relaxed_in": "r²SCAN+rVV10", "starting_structure": "a measured one from the Crystallography Open Database"}, "values": {"refractive_index_at_long_wavelengths": 1.76, "electronic_permittivity": 3.1, "refractive_index_at_589_nm": 1.8, "refractive_index_at_589_nm_by_polarisation": {"at 21° from c": 1.57, "at 9° from b": 1.88, "nearly perpendicular to the bc plane": 1.93}, "birefringence_at_long_wavelengths": 0.319, "birefringence_at_589_nm": 0.357, "abbe_number": 25, "onset_of_direct_absorption_at_1_per_μm_eV": 4.23, "onset_above_band_gap_eV": 0.23, "onset_of_direct_absorption_at_10_per_μm_eV": 4.45, "direct_absorption_at_589_nm_per_μm": 0, "efficiency_of_an_ideal_solar_cell_0.5_μm_thick_by_direct_absorption_percent": 0.0}, "ground_state": {"method": "r²SCAN+rVV10", "program": "dft", "energy_above_hull_meV_per_atom": 152, "magnetic_order": "none"}, "notes_on_the_results": {"notes": ["Every transition is moved up by 1.18 eV, which makes the least direct gap 4.03 eV, as in HSE06. The band gap in HSE06 is 4.01 eV, and without phonons nothing is absorbed between the two.", "The transition across r²SCAN+rVV10's least direct gap, at the zone-boundary point k = (0.5, 0.5, 0), is weak: its Kane energy 2|p|²/m is 0.02 eV, as a mean over polarisations. The first transition at that point whose mean Kane energy is 1 eV or more lies 0.77 eV higher.", "Some polarisation reaches 1 per μm at 4.03 eV, and at 4.45 eV all of them do, a spread of 0.42 eV. The first polarisation lies at 30° from a and the last at 38° from c, 75° apart. In between, the strongest absorption falls back to 0.15 per μm, at 4.17 eV.", "Up to 11 eV, the mean ε₂, smoothed by 0.1 eV, has peaks of 3.6 at 6.7 eV and 1.5 at 8.1 eV.", "The onsets share the error of HSE06's gap. In our tests on crystals other than halides to which it gave 4 to 6 eV, HSE06 missed 14 measured band gaps by 0.4 eV on average, nearly always too narrow, and 28 edges of absorption by as much, either way.", "The remaining notes are on the crystal's structure and ground state.", "Its volume ends 5% smaller than in the measured structure from which it began. The calculation leaves out thermal and zero-point expansion."]}, "run_times": {"this_property": ["HSE06 single point with band energies (78 atoms, 18 k-points, bands at 6 k-points): 53 s on 32 vCPUs (AMD EPYC).", "r²SCAN+rVV10 single point with independent-particle optics (78 atoms, 36 k-points, 308 bands, k·p interpolation between the k-points): 71 s on 16 vCPUs (AMD EPYC).", "r²SCAN+rVV10 single point with independent-particle optics (78 atoms, 36 k-points, 1 k-point for the optics, 106 empty bands): 62 s on 16 vCPUs (AMD EPYC).", "Together these used 64 vCPU-minutes."]}}